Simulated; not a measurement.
{"film": "amorphous InGaZnO₄ of low density (4.75 g/cm³)", "defect": "one added H", "method": "Plane-wave PAW DFT in VASP 6.6.1, with the potentials In_d, Ga_d_GW, Zn, O and H, at 450 eV, in a periodic amorphous cell of about 72 metal atoms, made self-consistent at the one k-point (¼, ¼, ¼). Each run begins with a rough one in PBEsol, which in a charged cell gives a BRMIX warning, as it starts from neutral atoms. Every run is a single point at a structure that r²SCAN relaxed in our DFT code, in a cell that a learned potential had quenched. A defect's structure is a minimum from a search about one site. It needn't be the lowest there, nor its charge the stable one. The cell has one defect for about 100 O, and a uniform background cancels any charge. Its O are matched to the perfect film's by the least movement, which also names any vacant site, and a distance from the defect is from the nearest of that site and its H. r²SCAN and LAK are meta-GGAs, and HSE06 is a screened hybrid. A shift is a core electron's binding energy, as XPS sees it, less its element's mean in the perfect cell. An initial-state shift has no hole, and is that of the depth of r²SCAN's 1s level, for the metals too. A shift with the hole comes from the cost in total energy of taking an electron from one atom's O 1s, In 3d, Ga 2p or Zn 2p shell and out of the cell, while the valence electrons relax, without spin, and the atoms and the other core electrons are held. That cost less the 1s level's depth is set against its mean over eight O, or two atoms of that metal, drawn at random from the perfect cell, and the difference is added to the initial-state shift. A defect's cell is aligned with the perfect one on the levels of the half of the atoms that lie furthest from the defect. The atoms described are any hydroxyl's O, the nearest metal to any H on metal and, where electrons are trapped, the nearby metal or pair of metals whose spheres gain most s electrons in r²SCAN. Beside an H, those must also match the metals that hold the electrons in our DFT code. If that leaves no O or no metal, the most changed one is added, which is that within 4 Å whose 1s level the defect moves most, up or down. In, Ga and Zn count as bonded to O within 2.65, 2.35 and 2.5 Å, and to H within 2.45, 2.2 and 2.25, and H to O within 1.3.", "film's_making": "The film is modelled by 8 cubic, periodic and stoichiometric cells of 168 atoms, with no surface and no hydrogen of their own. A learned potential cooled each from a melt, at 10 K/ps from 1,900 to 700 K, in a swollen box that it then released, which left it less dense, with wider voids. r²SCAN relaxed the cells to zero pressure, though a cube keeps a shear stress of about 1 GPa, and aged them: it put a vacancy (neutral, and +2) or a proton at each O, or a hydride beside each metal atom, relaxed, undid that and relaxed again, and kept any form that was over 0.04 eV lower with no O–O or metal–metal bond. A wider search can still find lower ones. A sputtered or ALD film isn't made so, and its structure may differ.", "known_errors": "An initial-state shift can have the wrong sign beside a defect: in our first 450 or so defects, r²SCAN's hole added 0.4 to 1.0 eV at a hydroxyl, and took 0.3 to 1.0 eV from a metal with trapped electrons, 0.2 ± 0.1 from a hydride's metal and 0.1 ± 0.2 from an O beside a vacancy. Beside a charged defect that was alone, with no free carriers, the shifts would be roughly 0.2 eV higher for each positive charge and lower for each negative one, which can be 100% of them, and that isn't added. The few drawn atoms leave the zero of the shifts with a hole unsure by about 0.04 eV, or 8% of a shift of 0.5 eV. In five defects' cells, a cutoff of 600 eV or four k-points moved r²SCAN's shifts by at most 0.01 eV, or 2% of their mean size. Between gases, such shifts were within about 5% of those of PySCF with all electrons, though each metal had only two or three gases. No larger cell was tried, and no second code has repeated a film.", "lab_check": "Against hydroxyls' measured O 1s shifts in eight crystalline hydroxides and oxyhydroxides, r²SCAN's were 14% (0.16 eV) off on average, mostly too small, which passes our bar of 25%. LAK's and HSE06's were 12% off. In amorphous InGaZnO₄, ZnGa₂O₄ and ZnAl₂O₄, seven separations of O 1s from a metal's line, less the same in that metal's own oxide, were 92% (0.23 eV) off in r²SCAN, which misses that bar, though the sources themselves scatter by 0.1 to 0.3 eV. The shifts of metal–metal bonds in GaSe and InSe had the right sign and were 33% too small, but are too few for a test. No shift at a vacancy or a hydride was checked.", "series": "XPS shifts: added H atoms in amorphous InGaZnO₄ of low density (4.75 g/cm³)", "cell": {"name": "cell 1, site 164", "atoms_with_no_defect": "In24 Ga24 Zn24 O96", "side_Å": 13.92, "film's_density_g/cm³": 4.75}, "charge": "−1", "hydrogen_is": "H on metal", "atoms_within_4_Å_of_the_defect_or_described_below,_by_their_numbers_in_this_cell,_xyz_in_Å": "H 168: 0.00 0.00 0.00; Ga 36: -0.15 0.79 1.34; Zn 57: -2.36 -0.06 -0.13; O 164: -0.04 -0.97 -2.47; O 150: -1.88 1.68 1.04; O 99: -1.99 -1.78 0.62; O 95: 1.21 1.96 1.58; O 93: -0.67 -0.25 2.78; O 80: -2.14 1.24 -1.58; O 165: 2.22 -1.63 1.78; Ga 28: -1.76 2.72 -0.56; Zn 53: 0.56 -1.67 2.87; Zn 64: 2.06 2.84 0.10; In 5: -1.22 0.58 -3.29; Zn 54: 1.67 -1.16 -3.25; O 85: -0.25 3.70 -1.06; Ga 37: -1.32 -2.24 -2.87; Zn 63: -2.51 -1.61 2.49; O 86: 2.41 2.51 -1.76; O 73: -1.06 -3.50 -1.56", "about_this_form": ["This form came from a search for H on metal, which usually isn't the lowest at this charge: in r²SCAN a hydroxyl beside a metal–metal bond is often lower."], "atoms": [{"line": "O 1s of atom 93", "is": "the most changed O within 4 Å", "neighbours_(and_how_many_O_each_metal_has)": "Ga at 1.86 Å (3 O), Zn at 1.88 Å (4 O), In at 2.23 Å (6 O), Zn at 2.31 Å (5 O)", "from_the_defect_Å": 2.87, "in_the_perfect_film": "Ga at 1.87 Å (4 O), Zn at 1.89 Å (4 O), Zn at 2.17 Å (4 O), In at 2.23 Å (6 O)", "moved_from_there_Å": 0.23, "initial-state_shift_in_r²SCAN_eV": -0.07, "of_which_the_change_from_the_perfect_film_eV": -0.4, "shift_with_the_hole_eV": {"r²SCAN": -0.1, "LAK": -0.11, "HSE06": -0.13}}, {"line": "Ga 2p of atom 36", "is": "the nearest metal to an H on metal", "neighbours": "O at 1.80, 1.86 and 1.97 Å; H at 1.56 Å; nearest metal Zn at 2.78 Å", "from_the_defect_Å": 1.56, "in_the_perfect_film": "O at 1.80, 1.87, 1.89 and 1.92 Å; nearest metal Zn at 2.71 Å", "moved_from_there_Å": 1.28, "initial-state_shift_in_r²SCAN_eV": -0.3, "of_which_the_change_from_the_perfect_film_eV": -0.44, "shift_with_the_hole_eV": {"r²SCAN": -0.43, "LAK": -0.42, "HSE06": -0.45}}], "other_atoms_within_4_Å": {"columns": "the atom (and its neighbours), its distance from the defect in Å, its initial-state shift in r²SCAN, and the change in that from the perfect film, in eV", "rows": ["Zn 57 (4 O) 2.36 0.48 -0.05", "O 164 (InGaZn) 2.65 -0.37 -0.03", "O 150 (InGa2Zn) 2.73 0.45 -0.30", "O 99 (GaZn2) 2.74 -0.12 -0.25", "O 95 (GaZn2) 2.79 -0.50 -0.28", "O 80 (InGaZn) 2.93 -0.11 -0.07", "O 165 (InGaZn) 3.28 -0.20 -0.06", "Ga 28 (4 O) 3.29 -0.18 -0.16", "Zn 53 (4 O) 3.37 0.08 -0.20", "Zn 64 (4 O) 3.51 -0.65 -0.13", "In 5 (5 O) 3.56 -0.16 -0.07", "Zn 54 (4 O) 3.83 -0.36 0.01", "O 85 (InGaZn) 3.86 -0.15 -0.06", "Ga 37 (4 O) 3.87 0.01 -0.03", "Zn 63 (5 O, was 4 O) 3.89 -0.36 -0.59", "O 86 (InZn2) 3.89 -0.23 0.04", "O 73 (Ga2Zn) 3.98 0.26 -0.04"]}, "initial-state_shifts_in_r²SCAN_of_the_cell's_96_O": {"mean_change_from_the_perfect_film_of_the_10_within_4_Å_eV": -0.14, "greatest_eV": {"here": 1.27, "at_the_same_sites_in_the_perfect_film": 1.22}, "number_over_+0.8_eV": {"here": 3, "at_the_same_sites_in_the_perfect_film": 2}}, "rough_addition_to_the_shifts_beside_the_defect_if_it_were_alone,_with_no_background_or_free_carriers,_as_a_point_charge_in_the_film's_calculated_static_permittivity_eV": -0.3, "mean_seconds_for_one_hole_on_16_vCPUs,_with_the_last_two_starting_from_r²SCAN's_orbitals": {"the start in PBEsol": 320, "r²SCAN": 468, "LAK": 602, "HSE06": 3094}, "run_times": ["r²SCAN ground state, with core levels and field gradients, in VASP, 2 runs (168 to 169 atoms): 685 to 1,039 s each on 16 vCPUs (AMD EPYC).", "single points with a core hole in r²SCAN, then LAK, then HSE06, in VASP, 2 runs (169 atoms): 3,922 to 5,053 s each on 16 vCPUs (AMD EPYC, Intel Xeon).", "LAK ground state, with core levels and field gradients, in VASP (169 atoms): 999 s on 16 vCPUs (AMD EPYC).", "HSE06 ground state, with core levels and field gradients, in VASP (169 atoms): 4,982 s on 16 vCPUs (Intel Xeon)."]}